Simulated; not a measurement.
{"formula": "Sc4NS3", "space_group": "Cmmm", "property": "Bader charges", "method": {"name": "r²SCAN, with Bader's analysis of the density", "program": "our DFT code", "known_error": "In our tests on over 100 crystals, our DFT code's and VASP's mean charges of an element differed by 0.01 e in the median, and by about 0.3 e at most, in perchlorates, where our DFT code's match a calculation with all the electrons."}, "notes": ["Sites are numbered by element in the order of the structure's list, and are given only where an element's atoms differ by 0.05 e or more.", "A Bader charge is not an oxidation state: in a salt it's usually smaller, and in an alloy it also counts how the atoms share the space.", "Our own script averages the atoms' charges, and gives any maximum of the density on a bond between two like atoms of a non-metal or metalloid to those atoms.", "Electrons between the atoms, as in an electride, count as an atom's unless the density has a maximum there."], "structure": {"cell": {"a": 7.242, "b": 10.123, "c": 3.519}, "sites": [["Sc", "4g", 0.288, 0, 0], ["Sc", "4j", 0, 0.2765, 0.5], ["N", "2c", 0.5, 0, 0.5], ["S", "2d", 0, 0, 0.5], ["S", "4e", 0.25, 0.25, 0]], "relaxed_in": "r²SCAN", "starting_structure": "a calculated one from the Alexandria database"}, "values": {"mean_charges_e": {"Sc": 1.67, "N": -2.05, "S": -1.54}, "charges_of_unlike_sites_e": {"S1": -1.44, "S2": -1.59}, "mean_basin_volumes_Å3": {"Sc": 10.3, "N": 16.4, "S": 23.8}}, "ground_state": {"method": "r²SCAN", "program": "our DFT code", "energy_above_hull_meV_per_atom": 71, "magnetic_order": "none"}, "run_times": {"this_property": ["Our DFT code, r²SCAN single point with Bader charges (8 atoms, 704 k-points): 21 s on 4 vCPUs (AMD EPYC)."]}}